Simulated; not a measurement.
{"series": "Ru(0001) | 7 atomic planes of N-terminated TiN(111) | another conductor", "what_changes": "that conductor, and with it the match of the lattices", "about": "These values are gathered from the members' own records, and the series may have further members that aren't given here. A pair of members is compared in the methods that have both. The methods disagree on it if two put it in opposite orders, each by more than any stated margin, and it's otherwise too close to tell if one is within that margin. Signs are counted likewise. A percentage is null where the mean size is within the margin. Agreement between methods doesn't show that they're right.", "quantities": [{"quantity": "the specific resistance at 300 K, in fΩ m²", "methods_and_checks": [{"for": ["Cu(111)", "C54 TiSi2(001)", "Mo(110)", "Rh(111)", "Ru(0001)", "RuAl(110)", "W(110)"], "about": "Landauer transmission at zero bias between perfect leads, by plane-wave DFT, with every method on one structure. The value is 1/G − (1/G₁ + 1/G₂)/2, where G₁ and G₂ are the ballistic conductances of the two leads alone. This method missed its lab check. On sharp joins of 27 pairs of elemental metals, the main method differed from the resistances measured in cold, mostly sputtered multilayers by a factor of 1.8 on average, with 16 too high, and several off by over threefold. A magnet counted by a quarter of the sum of its two spins' resistances. Without the 4 pairs that mix most in those samples the mean factor was 1.6. Where two pairs' measurements differ by over 75%, it ordered them rightly 83% of the time. Through a layer of h-BN it was many orders of magnitude under the one measurement, whose transferred sheet may not have been in clean contact. We found no usable measurement for a conducting liner, a residue or a compound's join."}, {"for": ["Co(0001)"], "about": "Landauer transmission at zero bias between perfect leads, by plane-wave DFT, with every method on one structure. The value is 1/G − (1/G₁ + 1/G₂)/2, where G₁ and G₂ are the ballistic conductances of the two leads alone. In a magnet each spin's resistance is found alone, and the two are combined in parallel. This method missed its lab check. On sharp joins of 27 pairs of elemental metals, the main method differed from the resistances measured in cold, mostly sputtered multilayers by a factor of 1.8 on average, with 16 too high, and several off by over threefold. A magnet counted by a quarter of the sum of its two spins' resistances. Without the 4 pairs that mix most in those samples the mean factor was 1.6. Where two pairs' measurements differ by over 75%, it ordered them rightly 83% of the time. Through a layer of h-BN it was many orders of magnitude under the one measurement, whose transferred sheet may not have been in clean contact. We found no usable measurement for a conducting liner, a residue or a compound's join."}], "members": [{"member": "Cu(111)", "note": "13:9:12 cells of Cu:TiN:Ru, with their closest rows of metal atoms 14° and 30° apart and strains of up to 2.5%.", "r²SCAN": 3.05, "PBEsol": 2.75, "LAK": 3.23}, {"member": "C54 TiSi2(001)", "note": "3:7:9 cells of TiSi2:TiN:Ru, with their closest rows of metal or Si atoms 18° and 19° apart and strains of up to 2.7%.", "r²SCAN": 3.23, "PBEsol": 3.04, "LAK": 3.33}, {"member": "Co(0001)"}, {"member": "Mo(110)", "note": "15:12:14 cells of Ru:TiN:Mo, with their closest rows of metal atoms 19° and 0° apart and strains of up to 3.8%.", "r²SCAN": 2.67, "PBEsol": 2.47, "LAK": 2.81}, {"member": "Rh(111)", "note": "9:7:9 cells of Ru:TiN:Rh, with their closest rows of metal atoms 19° apart and strains of up to 1.4%. Other forms, in r²SCAN: 2.09 (0.01 J/m² higher).", "r²SCAN": 2.11, "PBEsol": 1.94, "LAK": 2.23}, {"member": "Ru(0001)", "note": "9:7:9 cells of Ru:TiN:Ru, with their closest rows of metal atoms 19° apart and strains of up to 1.6%. Other forms, in r²SCAN: 1.97 (0.01 J/m² higher).", "r²SCAN": 1.97, "PBEsol": 1.83, "LAK": 2.12}, {"member": "RuAl(110)", "note": "12:10:6 cells of Ru:TiN:RuAl, with their closest rows of metal atoms 27° and 21° apart and strains of up to 3.8%.", "r²SCAN": 2.16, "PBEsol": 2.05, "LAK": 2.26}, {"member": "W(110)", "note": "10:9:12 cells of W:TiN:Ru, with their closest rows of metal atoms 0° and 29° apart and strains of up to 3.1%.", "r²SCAN": 2.6, "PBEsol": 2.42, "LAK": 2.7}]}, {"quantity": "the work of adhesion (the least, where several interfaces were parted), in J/m²", "methods_and_checks": ["Plane-wave DFT, at 0 K, with the other methods as single points. Works of adhesion missed our lab check, on 12 similar pairs, nearly all with Cu. Clean cells at 0 K differed from the measurements, most of which were made hot, by 99% of their size on average (10 too high)."], "members": [{"member": "Cu(111)", "note": "13:9:12 cells of Cu:TiN:Ru, with their closest rows of metal atoms 14° and 30° apart and strains of up to 2.5%.", "r²SCAN": 1.84, "PBEsol": 2.18, "RPBE": 0.96}, {"member": "C54 TiSi2(001)", "note": "3:7:9 cells of TiSi2:TiN:Ru, with their closest rows of metal or Si atoms 18° and 19° apart and strains of up to 2.7%.", "r²SCAN": 2.65, "PBEsol": 3.25, "RPBE": 1.9}, {"member": "Co(0001)"}, {"member": "Mo(110)", "note": "15:12:14 cells of Ru:TiN:Mo, with their closest rows of metal atoms 19° and 0° apart and strains of up to 3.8%.", "r²SCAN": 2.65, "PBEsol": 3.26, "RPBE": 1.87}, {"member": "Rh(111)", "note": "9:7:9 cells of Ru:TiN:Rh, with their closest rows of metal atoms 19° apart and strains of up to 1.4%.", "r²SCAN": 2.03, "PBEsol": 2.55, "RPBE": 1.26}, {"member": "Ru(0001)", "note": "9:7:9 cells of Ru:TiN:Ru, with their closest rows of metal atoms 19° apart and strains of up to 1.6%.", "r²SCAN": 2.58, "PBEsol": 3.19, "RPBE": 1.83}, {"member": "RuAl(110)", "note": "12:10:6 cells of Ru:TiN:RuAl, with their closest rows of metal atoms 27° and 21° apart and strains of up to 3.8%.", "r²SCAN": 2.73, "PBEsol": 3.33, "RPBE": 1.93}, {"member": "W(110)", "note": "10:9:12 cells of W:TiN:Ru, with their closest rows of metal atoms 0° and 29° apart and strains of up to 3.1%.", "r²SCAN": 2.63, "PBEsol": 3.32, "RPBE": 1.87}]}]}